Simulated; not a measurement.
{"title": "GeH₂(g) → GeH₂*, at the two atoms of one dimer (bare Ge and bare Ge) on Si(001)-2×1", "sort": "addition to dangling bonds", "process": "epitaxy on Si from the vapour, or its doping, pretreatment or contamination", "equation": "GeH₂(g) → GeH₂*", "surface": "Si(001)-2×1: rows of dimers, eight to a cell. It is clean. The site is the two atoms of one dimer (Ge and Ge), which are bare. In the equation, * marks a group on the surface.", "molecules": ["germylene"], "series": [{"series": "addition to dangling bonds, as the reaction changes (crystal: Si; face: (001)-2×1; cover of the other sites: none; at the two atoms of one dimer (bare Ge and bare Ge))", "what_changes": "the reaction", "here": "GeH₂(g) → GeH₂*"}, {"series": "addition to dangling bonds, as the site's atoms change (reaction: GeH₂(g) → GeH₂*; crystal: Si; face: (001)-2×1; cover of the other sites: none; site: the two atoms of one dimer)", "what_changes": "the site's atoms", "here": "at the two atoms of one dimer (bare Ge and bare Ge)"}, {"series": "addition to dangling bonds, as the cover of the other sites changes (reaction: GeH₂(g) → GeH₂*; crystal: Si; face: (001)-2×1; at the two atoms of one dimer (bare Ge and bare Ge))", "what_changes": "the cover of the other sites", "here": "none"}, {"series": "addition to dangling bonds, as the site changes (reaction: GeH₂(g) → GeH₂*; crystal: Si; face: (001)-2×1; cover of the other sites: none; site's atoms: Ge and Ge)", "what_changes": "the site", "here": "at the two atoms of one dimer (bare Ge and bare Ge)"}], "method": {"slab": "The slab has 7 atomic layers, and was built at the bulk's r²SCAN+rVV10 lattice constants. Its lowest two layers are held, as is the underside's ending of H. The top's reconstruction and cover were chosen, and weren't tested against others. For this record DFT relaxed all but the 64 held atoms of the slab's 144 (Ge₂Si₁₁₀H₃₂), in a periodic cell of 15.37 by 15.37 Å at 90° (2.36 nm²) that is 27.5 Å high.", "dft": "Plane-wave PAW DFT in our DFT code, with a cutoff of 510 eV (around which the plane waves fade out), the single k-point (0.25, 0.25), Gaussian smearing of 0.02 eV and a dipole correction. Each gas is one molecule in a box, at the same cutoff. Structures were converged on r²SCAN+rVV10's own forces, to 0.03 eV/Å unless a doubt says otherwise, by our optimiser, in which a learned potential only chooses the next point. Each energy is then a single point with a search for lower electronic states, magnetic ones included. The values in HSE06-D3(BJ), rev-vdW-DF2 and RPBE are such single points on r²SCAN+rVV10's structures, and not those methods' own minima or saddles. RPBE has no dispersion term, so can put a state that dispersion binds, as it does a large adsorbed molecule, far too high.", "search": "Paths were searched with the potential PET-MAD (PET-MAD-S 1.6, learned from r²SCAN without spin), with D3(BJ) added. From 1 choice of reacting atoms it relaxed 98 poses with the bonds half made, tried to climb from 4 of them to saddles, and drove the bonds from 10 other starts, and found 10 paths, repeats included. One of the lowest paths was then tried in DFT. A lower path, or another reaction altogether, may exist. Any barrier between the gas and the path's start wasn't searched for in DFT.", "zero_point_terms": "They are harmonic, from the vibrations of 9 atoms at and around the reacting bonds, with all the others held. Each is for r²SCAN+rVV10's own states, and needn't suit a method whose value is between others."}, "known_errors": ["This sort of step missed our check against measurements. Against the measured activation energy of acetylene's sticking on Si(001), with zero-point terms added and the lowest of our mechanisms, r²SCAN+rVV10 was 0.50 eV too low (311% of its size). On the same structures the error was 0.48 eV (302%) in HSE06-D3(BJ), 0.41 eV (255%) in rev-vdW-DF2, 0.01 eV (6%) in RPBE. An apparent activation energy of sticking is only a rough measure of the saddle's energy from the gas.", "In 94 random steps of this kind, a second search with two to four times the tries found a path more than 0.1 eV lower, or one with no barrier, in 6, where barriers averaged 1.0 eV. Six slower ones hadn't ended, and neither search can find a mechanism that wasn't among its routes.", "On our structures, mostly of non-metals, VASP's single points repeated 133 of r²SCAN+rVV10's barriers to 0.008 eV on average (1% of their mean size), and 159 reaction energies to 0.012 eV (1%). A finer k-mesh moved such values by under 0.01 eV on average (under 1%), and by 0.17 eV at most.", "Energies are electronic ones, extrapolated to no smearing, with no zero-point, thermal or entropy terms and no spin–orbit coupling. They hold for this slab and coverage, and the slab's size wasn't varied for this case."], "reacting_bonds": {"site_and_mechanism": "the Ge atom bridges the two sites", "bonds_to_form": ["Ge145–Ge11", "Ge145–Ge12"]}, "outcome": "No barrier was found along this path. DFT followed it downhill to the reacted state. It starts 0.34 eV below the reactants apart, with the gas's nearest atom 3.8 Å from one of the surface's.", "values": [{"quantity": "barrier from the path's start to its end", "definition": "No saddle was found, in r²SCAN+rVV10. The other methods didn't test that.", "eV": {"r²SCAN+rVV10": 0.0}}, {"quantity": "reaction energy", "definition": "The energy of the path's end less that of the reactants apart. It's negative where the step releases energy. The product is the minimum in which this path ends, and may not be the lowest.", "eV": {"r²SCAN+rVV10": -2.65, "HSE06-D3(BJ)": -2.58, "rev-vdW-DF2": -2.15, "RPBE": -1.73}, "agreement": "The slab's 3 methods with dispersion agree on the sign, and span 0.50 eV, or 19% of r²SCAN+rVV10's value. RPBE, without dispersion, has the same sign as r²SCAN+rVV10.", "zero_point_term_to_add_eV": {"r²SCAN+rVV10": 0.14}}], "notes": ["HSE06-D3(BJ)'s values are less sure, since the program warned of the surface before the step and the path's end (dispersion reference change)."], "states": {"about": "All of these are r²SCAN+rVV10's, unless a key names another method. An atom's number is its place in the cell, and a bonded neighbour is any atom within about 1.3 times the sum of the covalent radii, which at a saddle can be a mere contact. Energies count from the surface before the step, with any arriving gas far away. Stiff vibrations are the harmonic ones above 1300 cm⁻¹, of the atoms around the reacting bonds alone. Bader's charges are left out where their basins were doubtful, and on a slab with covalent bonds between like atoms, where their signs can mislead. Löwdin's are on another scale, and are too positive by the electrons that their orbitals miss, as their mean shows. A slab's gap and edges are those of the whole thin slab at its k-points, surface states and underside included, so they aren't the material's own. Those points omit Γ, so they can overstate even the slab's gap, and serve only to compare states. Where a molecule has no bound empty level, its LUMO is a state of its box. The dipole is the whole cell's, and is positive where its positive end is on top.", "in_order": [{"state": "the surface before the step", "is": "a minimum", "bonded_neighbours_Å": {"Ge11": "Si23 2.38, Si27 2.38, Ge12 2.52", "Ge12": "Si28 2.47, Si24 2.47, Ge11 2.52"}, "loewdin_charges_e": {"Ge11": 0.19, "Ge12": -0.13, "mean of all atoms": 0.04}, "gap_eV": {"r²SCAN+rVV10": 0.61, "HSE06-D3(BJ)": 0.98}, "band_edges_from_the_vacuum_eV": {"r²SCAN+rVV10": {"highest_filled": -5.32, "lowest_empty": -4.72}, "HSE06-D3(BJ)": {"highest_filled": -5.48, "lowest_empty": -4.5}}, "dipole_e_Å": -0.29}, {"state": "the arriving gas", "is": "a molecule of GeH₂", "stiff_vibrations_per_cm": [1905, 1916], "bonded_neighbours_Å": {"Ge145": "H146 1.59, H147 1.59"}, "loewdin_charges_e": {"Ge145": 0.25, "mean of all atoms": 0.04}, "homo_lumo_gap_eV": {"r²SCAN+rVV10": 2.47, "HSE06-D3(BJ)": 3.18}}, {"state": "the path's start", "is": "no minimum, but the point from which DFT's free relaxation began, as the potential's search placed it", "energy_eV": -0.34, "lengths_Å": {"Ge145–Ge11": 4.15, "Ge145–Ge12": 3.8}}, {"state": "the path's end", "is": "a minimum", "energy_eV": -2.65, "lengths_Å": {"Ge145–Ge11": 2.4, "Ge145–Ge12": 2.44}, "stiff_vibrations_per_cm": [2107, 2142], "bonded_neighbours_Å": {"Ge11": "Si23 2.38, Si27 2.38, Ge145 2.40, Ge12 2.63", "Ge12": "Si24 2.38, Si28 2.38, Ge145 2.44, Ge11 2.63", "Ge145": "H147 1.52, H146 1.52, Ge11 2.40, Ge12 2.44"}, "loewdin_charges_e": {"Ge11": -0.07, "Ge12": -0.11, "Ge145": 0.28, "mean of all atoms": 0.04}, "gap_eV": {"r²SCAN+rVV10": 0.58, "HSE06-D3(BJ)": 0.94}, "dipole_e_Å": -0.11}]}, "structures": {"about": "Positions in Å of the reacting groups and the atoms that hold them, with the vacuum along +z. The slab is periodic in its plane, so two bonded atoms may be printed a cell apart. The minima and saddles are r²SCAN+rVV10's.", "the path's start": "Ge11 8.56 7.69 14.74; Ge12 10.97 7.69 15.50; Si23 7.76 5.64 13.81; Si24 11.44 5.88 13.87; Si27 7.76 9.73 13.81; Si28 11.43 9.50 13.87; Ge145 9.15 7.81 18.85; H146 9.87 6.81 19.85; H147 9.83 9.07 19.52", "the path's end": "Ge11 8.27 7.69 14.91; Ge12 10.89 7.69 15.04; Si23 7.81 5.63 13.79; Si24 11.42 5.76 13.76; Si27 7.81 9.74 13.79; Si28 11.42 9.62 13.76; Ge145 9.44 7.69 17.00; H146 9.54 6.43 17.85; H147 9.54 8.97 17.82"}, "run_times": ["relaxations with the learned potential PET-MAD and D3(BJ) (144 atoms): 112 s on 8 vCPUs (AMD EPYC).", "r²SCAN+rVV10 relaxation in our DFT code, with the learned potential PET-MAD choosing the steps, 3 runs (144 atoms): 55 to 126 s each on 16 vCPUs (AMD EPYC).", "r²SCAN+rVV10 single point in our DFT code, with a search for lower electronic states, 5 runs (144 to 147 atoms): 121 to 178 s each on 16 vCPUs (AMD EPYC).", "search for the step's paths with the learned potential PET-MAD and D3(BJ) (147 atoms): 539 s on 16 vCPUs (Intel Xeon).", "r²SCAN+rVV10 relaxation of a molecule in our DFT code, with the learned potential PET-MAD choosing the steps (3 atoms): 18 s on 8 vCPUs (AMD EPYC).", "r²SCAN+rVV10 single point of a molecule in our DFT code, with a search for lower electronic states (3 atoms): 21 s on 8 vCPUs (AMD EPYC).", "r²SCAN+rVV10 search for saddles and their ends in our DFT code, with the learned potential PET-MAD choosing the steps (147 atoms): 466 s on 16 vCPUs (AMD EPYC).", "rev-vdW-DF2 single point of a molecule in our DFT code, with a search for lower electronic states (3 atoms): 18 s on 8 vCPUs (AMD EPYC).", "RPBE single point of a molecule in our DFT code, with a search for lower electronic states (3 atoms): 14 s on 8 vCPUs (AMD EPYC).", "HSE06-D3(BJ) single point of a molecule in our DFT code, with a search for lower electronic states (3 atoms): 18 s on 8 vCPUs (AMD EPYC).", "rev-vdW-DF2 single point in our DFT code, with a search for lower electronic states, 2 runs (144 to 147 atoms): 60 to 115 s each on 16 vCPUs (AMD EPYC).", "RPBE single point in our DFT code, with a search for lower electronic states, 2 runs (144 to 147 atoms): 62 to 118 s each on 16 vCPUs (AMD EPYC).", "HSE06-D3(BJ) single point in our DFT code, with a search for lower electronic states, 2 runs (144 to 147 atoms): 24 to 25 s each on one H200.", "r²SCAN+rVV10 force constants by finite differences in our DFT code, 2 runs (144 to 147 atoms): 476 to 837 s each on 16 vCPUs (AMD EPYC).", "r²SCAN+rVV10 force constants by finite differences in our DFT code (3 atoms): 59 s on 8 vCPUs (Intel Xeon)."]}